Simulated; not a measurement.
{"formula": "MgNiCoF6", "space_group": "P-31c", "property": "electric field gradients and quadrupole couplings", "method": {"name": "r²SCAN+U (U = 2.4 eV on Ni and 2.3 eV on Co)", "program": "our DFT code", "known_error": "In our tests on 74 crystals, none a known magnet or with a U, 83 quadrupole couplings lay typically 10% from the measured ones, but small ones can be far off, and in four salts with nearly degenerate d orbitals Fe's Mössbauer splittings were mostly 1.6 to 3 times too large."}, "notes": ["The gradients are for atoms at rest. Vzz is the tensor's principal value of largest size. A coupling is the size of eQVzz/h, for the isotope's tabulated quadrupole moment Q (Stone, IAEA, INDC(NDS)-0833, 2021).", "The gradient at Ni is less sure than the known error says. In our repeats of gradients over 0.3 × 10²¹ V/m² that passed our other checks, our DFT code's and VASP's sizes differed by over a quarter at 17 of 48 sites of Ni and 12 of 44 of Ir, against 4% of all others.", "The gradients are those of the magnetic state, whose order, uneven filling of the orbitals or slight distortion can give a site a gradient or an asymmetry that the structure's symmetry forbids. Where it makes a site's atoms differ, the largest is given. An NQR line leaves out the hyperfine field of that order, which would split it.", "The remaining notes are on the crystal's structure and ground state.", "In our tests on five chlorides and bromides, the gap in r²SCAN with a U was up to 1.5 eV too narrow. We have tested no fluoride, whose gap may be several eV too narrow.", "r²SCAN+U can choose the wrong magnetic order, or give one to a crystal that really has none."], "caution": "Some of these results are doubtful; see the notes after them.", "structure": {"cell": {"a": 5.116, "c": 8.71}, "sites": [["Mg", "2c", "1/3", "2/3", 0.25], ["Ni", "2b", 0, 0, 0], ["Co", "2d", "2/3", "1/3", 0.25], ["F", "12i", 0.0091, 0.3363, 0.1285]], "relaxed_in": "r²SCAN+U (U = 2.4 eV on Ni and 2.3 eV on Co)", "starting_structure": "a calculated one from the Alexandria database"}, "values": {"sites": {"Mg": {"Vzz_1e21_V_per_m2": 0.43, "asymmetry": 0.0, "isotope": "25Mg", "quadrupole_coupling_size_MHz": 2.06, "highest_NQR_line_MHz": 0.619}, "Ni": {"Vzz_1e21_V_per_m2": -0.166, "asymmetry": 0.0, "isotope": "61Ni", "quadrupole_coupling_size_MHz": 0.651, "highest_NQR_line_MHz": 0.325}, "Co": {"Vzz_1e21_V_per_m2": 9.83, "asymmetry": 0.0, "Vzz_axis": "along c", "isotope": "59Co", "quadrupole_coupling_size_MHz": 99.8, "highest_NQR_line_MHz": 21.4}, "F": {"Vzz_1e21_V_per_m2": 7.64, "asymmetry": 1.0}}}, "ground_state": {"method": "r²SCAN+U", "program": "our DFT code", "energy_above_hull_meV_per_atom": 40, "magnetic_order": "ferrimagnetic"}, "notes_on_the_results": {"notes": ["By Löwdin's projections, Co's d orbitals hold 7.19 electrons, and dxy + dx²−y² − (dxz + dyz)/2 − dz² is +0.31, with z along the axis of Vzz. These counts move charge from anions to cations, so they compare only between sites with like neighbours, and to about 0.03 electron. A positive imbalance makes Vzz more positive, but uneven p orbitals, which aren't counted, often outweigh it.", "Where the asymmetry is near 1, Vzz's sign and axis say little.", "The remaining notes are on the crystal's structure and ground state.", "The electrons with a U may settle in several states, and this is the lowest that a search found in this cell."]}, "run_times": {"this_property": ["Our DFT code, r²SCAN+U single point with electric field gradients (18 atoms, 320 k-points, spin-polarised): 24 s on 16 vCPUs (AMD EPYC).", "Our DFT code, r²SCAN+U single point (18 atoms, 320 k-points, spin-polarised): 25 s on 16 vCPUs (AMD EPYC).", "Together these used 13 vCPU-minutes."]}}